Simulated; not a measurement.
{"formula": "Cu3Sn", "space_group": "P6_3/mmc", "property": "Seebeck coefficient against doping and temperature", "of": {"carriers": "holes"}, "method": {"name": "Boltzmann equation at a constant relaxation time, on HSE06's bands with spin–orbit coupling, as our own script fitted them to its levels and r²SCAN's", "program": "The DFT code and BoltzTraP2 26.3.1", "known_error": "In our tests on five undoped semimetals at 300 K, it had the wrong sign in two, and missed the measured coefficients by 8 to 79 μV/K, while it gave another, Fe₂VAl, a false gap of about 1 eV. In later tests with the DFT code on ScAs and WSi₂, whose bands overlap by over 1 eV, it had the right signs, and missed their small coefficients by up to 7 μV/K. Our only test on a doped crystal whose bands overlap by over 0.1 eV in r²SCAN was Cu₃SbSe₄, which is really a semiconductor, and there it missed measured coefficients by up to 370 μV/K."}, "notes": ["Each mass is that of one parabolic band with as many holes and the same conductivity or Seebeck coefficient. Those are of the holes alone, and count the undoped crystal's own among them.", "The values without an axis are for grains of all orientations side by side.", "While one sign of carrier conducts, the coefficient depends on how the relaxation time changes with energy, and not on its length. The second set of values has scattering in proportion to the density of states, which in doped crystals missed measurements by more, nearly always falling short, and sometimes had the wrong sign. Among undoped semimetals it had the measured sign in CoSi, NbP, NbAs, TaAs and ScAs, but on r²SCAN's bands not in Fe₂VAl.", "Doping only moves the Fermi level in the static crystal's bands, which is crude at 10²¹ per cm³. Phonon drag and polarons are left out, and whether the crystal can be so doped or so heated isn't calculated.", "The remaining notes are on the crystal's structure and ground state.", "r²SCAN puts grey tin, the reference for Sn, about 0.1 eV per atom too far below white tin, the metal (against the real difference in Mehl et al., arXiv:2010.07168). So a metal's formation energy can be about 0.1 eV too high for each Sn atom, as our fit to measured intermetallics also finds, with a wide scatter. That changes its energy above the hull only where elemental Sn is a competing phase."], "caution": "Some of these results are doubtful; see the notes after them.", "structure": {"cell": {"a": 5.512, "c": 4.27}, "sites": [["Cu", "6h", 0.8446, 0.6892, 0.25], ["Sn", "2c", "1/3", "2/3", 0.25]], "relaxed_in": "r²SCAN", "starting_structure": "a calculated one from the Materials Project"}, "values": {"seebeck_coefficient_microvolt_per_K": null}, "ground_state": {"method": "r²SCAN", "program": "dft", "energy_above_hull_meV_per_atom": 26, "magnetic_order": "none"}, "notes_on_the_results": {"notes": ["The interpolation misses further points by about 16 meV, which is more than our check allows. So the figures are only a guide, and aren't counted as this crystal's values.", "The bands are r²SCAN's, corrected by a fit to HSE06's own levels at 51 k-points. Near the edges the fit misses a point that is left out of it by about 19 meV, on average.", "The bands have an overlap of 3.60 eV, against an overlap of 3.18 eV in r²SCAN with spin–orbit coupling. A narrow gap or an overlap can change much with the method, and these results with it. HSE06 was made self-consistent on a thin k-mesh, which can widen a narrow gap by about 0.05 eV.", "Within 0.3 eV of their top, the valence bands have maxima at a point near k = (0.24, 0.23, 0) (6 valleys) and at a point near k = (0.5, 0, 0.07) (6 valleys, 0.01 eV lower). Here k is in the reciprocal axes of the conventional cell. Near the valence band's top the fit misses one of HSE06's own levels by 33 meV, so a valley there may be only the fit's, and the holes' masses and coefficients may be well off. Valleys with a barrier of under 15 meV between them count as one.", "BoltzTraP2 interpolated the bands from 740 k-points that symmetry leaves distinct, and misses further points in and around the overlap by about 16 meV.", "If the real crystal has a gap, even HSE06 may leave it too narrow or closed, since the structure was relaxed without one, which can move the bonds that set it.", "The undoped crystal's own electrons and holes change the coefficient by 10 μV/K or more up to 10²⁰ per cm³ at 300 K, up to 10²¹ at 600 K and up to 10²¹ at 900 K, and the second set's often at heavier doping and lower temperature too. Those values hang on the overlap, and on giving electrons and holes the same relaxation time.", "The undoped values hang on the overlap, and the coefficient above all on the assumption that electrons and holes have the same relaxation time.", "The highest power factor is sought among the dopings of 10¹⁷ to 10²¹ per cm³ that give the coefficient the carriers' own sign, and leave the Fermi level within 0.5 eV of the overlap. At 600 and 900 K it is still rising at one of those limits. At 300, 600 and 900 K its coefficient is under 100 μV/K in size, so the carriers' own conduction of heat would leave a poor thermoelectric."]}, "run_times": {"this_property": ["r²SCAN+SOC single point with band energies, 13 runs (8 atoms, 640 k-points): from 11 s (bands at 9 k-points) to 24 s (bands at 85 k-points) on 16 vCPUs (AMD EPYC), summing to 4.4 min.", "Gaussian-process model of a hybrid's correction to the bands, 4 runs: 1 to 2 s each on 4 vCPUs (AMD EPYC), summing to 5 s.", "HSE06+SOC single point with band energies, 3 runs (8 atoms, 36 k-points, light settings): from 4.7 min (bands at 12 k-points) to 7.9 min (bands at 18 k-points) on 16 vCPUs (AMD EPYC), summing to 18 min.", "BoltzTraP2, band interpolation and Boltzmann transport (8 atoms, 25 bands, 740 irreducible k-points): 63 s on 4 vCPUs (AMD EPYC).", "BoltzTraP2, band interpolation and search for valleys (8 atoms, 25 bands, 740 irreducible k-points): 36 s on 4 vCPUs (AMD EPYC).", "Together these used 6.1 vCPU-hours."]}}